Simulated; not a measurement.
{"formula": "GaN", "space_group": "F-43m", "property": "core-level binding energy in X-ray photoemission", "of": {"line": "N 1s"}, "method": {"name": "HSE06 without the valence electrons' spin–orbit coupling, with a core electron taken out of one atom in a supercell of 54 atoms, and the valence electrons relaxed (ΔSCF)", "program": "dft", "known_error": "In our tests without moments, this calculation in HSE06 missed 25 measured lines of B to Ti by 0.45 eV on average, mostly on the low side."}, "notes": ["The hole leaves the supercell charged. The DFT code adds 0.44 eV for its periodic images, with the electrons' permittivity of 5.5 that it gives in r²SCAN.", "Counted from the valence band's top, an energy tells as much of that top as of the atom's charge, and a spectrum that is counted from the Fermi level would lie higher.", "The energies are the calculation's own, with no measured line to set their scale. In the supercell, the DFT code's search for a lower state of the electrons was off. Satellites, vibrations and surfaces are left out.", "The remaining notes are on the crystal's structure and ground state.", "The gap in r²SCAN is typically 20 to 30% too narrow, by our tests."], "values": {"binding_energy_from_the_valence_band_top_eV": 394.7, "counted_from": "the valence band's top"}, "structure": {"cell": {"a": 4.498}, "sites": [["Ga", "4a", 0, 0, 0], ["N", "4c", 0.25, 0.25, 0.25]], "relaxed_in": "r²SCAN", "starting_structure": "a calculated one from the Open Quantum Materials Database"}, "ground_state": {"method": "r²SCAN", "program": "dft", "energy_above_hull_meV_per_atom": 7, "magnetic_order": "none"}, "notes_on_the_results": {"notes": ["The same calculation in plain r²SCAN gives 395.73 eV. Part of that difference is the core's own, and alike in all of the element's crystals.", "The remaining notes are on the crystal's structure and ground state.", "The crystal lies 7 meV per atom above another structure of this formula, one from the Materials Project in space group P6_3mc."]}, "run_times": {"this_property": ["HSE06 single point (2 atoms, 6×6×6 k-mesh): 5 s on 16 vCPUs (AMD EPYC).", "r²SCAN DFPT permittivity and Born charges with their ground state (2 atoms, 9×9×9 k-mesh, further k-points of its own for the field's response): 9 s on 4 vCPUs (AMD EPYC).", "pydefect, image-charge correction: 1 s on 4 vCPUs (AMD EPYC).", "HSE06 ΔSCF core-level binding energy from a ground state and a spin-polarised core-hole run (54 atoms, 2×2×2 k-mesh): 6.2 min on 16 vCPUs (AMD EPYC).", "r²SCAN single point (2 atoms, 6×6×6 k-mesh): 4 s on 4 vCPUs (AMD EPYC).", "r²SCAN ΔSCF core-level binding energy from a ground state and a spin-polarised core-hole run (54 atoms, 2×2×2 k-mesh): 29 s on 16 vCPUs (AMD EPYC).", "Together these used 1.8 vCPU-hours."]}}